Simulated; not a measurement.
{"formula": "AgNiP4O12", "space_group": "C2/c", "property": "relaxed structure and formation energy", "method": {"name": "r²SCAN+U (U = 2.4 eV on Ni)", "program": "dft", "known_error": "On oxides and halides with a U in our tests, it missed measured formation enthalpies by 0.03 eV per atom and volumes by 1% on average. Its competing phases and elements may have used any of our builds. Put on one zero, their energies agreed within 0.13 meV per atom in nine of ten, but about one magnetic run in fifty ended in another state."}, "notes": ["A learned potential took the relaxation's first steps, and DFT finished it. No distortion of lower symmetry was looked for, except any that an order of spins or orbitals brings, so the crystal may be unstable against one.", "The hull is built from a list of measured and predicted phases of these elements, in the same method. Most of those were relaxed by a learned potential and then loosely by DFT, which in a few left the potential's cell as it was.", "The energies of the metals with a U, and of O₂, F₂ and Cl₂, each have a shift that is fitted to measured formation enthalpies.", "A label such as P1 counts that element's sites, in the structure's order.", "The formation energy is relative to fcc Ag, Ni's fitted energy, black P (measured enthalpies usually start from red P or else from white P, which lies higher) and O₂'s fitted energy.", "Our list of phases has no other structure of this formula, so none was compared.", "Its gap is called direct or indirect in the zone of the magnetic cell, which is twice as large as the crystal's primitive cell and folds its bands.", "r²SCAN+U can choose the wrong magnetic order, or give one to a crystal that really has none."], "caution": "Some of these results are doubtful; see the notes after them.", "structure": {"cell": {"a": 12.395, "b": 8.358, "c": 9.7, "beta": 117.08}, "sites": [["Ag", "4e", 0, 0.5483, 0.25], ["Ni", "4c", 0.25, 0.25, 0], ["P", "8f", 0.0085, 0.2337, 0.4752], ["P", "8f", 0.1842, -0.0069, 0.7001], ["O", "8f", 0.0568, 0.3744, 0.4284], ["O", "8f", 0.0571, 0.2601, 0.9271], ["O", "8f", 0.0786, 0.1338, 0.1736], ["O", "8f", 0.1192, 0.1155, 0.559], ["O", "8f", 0.2214, 0.4084, 0.8276], ["O", "8f", 0.2195, 0.0707, 0.8503]], "relaxed_in": "r²SCAN+U (U = 2.4 eV on Ni)", "before_relaxation": {"source": "a guess, made by putting other elements into another crystal's structure, and relaxing or resizing it with learned potentials", "space_group": "C2/c", "cell": {"a": 12.234, "b": 8.559, "c": 9.765, "beta": 117.57}, "sites": [["Ag", "4e", 0, 0.5477, 0.25], ["Ni", "4c", 0.25, 0.25, 0], ["P", "8f", 0.0046, 0.2333, 0.4723], ["P", "8f", 0.1857, 0.0001, 0.6967], ["O", "8f", 0.0488, 0.3696, 0.42], ["O", "8f", 0.0604, 0.2625, 0.9298], ["O", "8f", 0.0804, 0.1253, 0.1698], ["O", "8f", 0.12, 0.124, 0.561], ["O", "8f", 0.2214, 0.4167, 0.8352], ["O", "8f", 0.2238, 0.0759, 0.8469]]}}, "values": {"formation_energy_eV_per_atom": -2.056, "energy_above_hull_meV_per_atom": 3, "band_gap_eV": 1.08, "gap_is_direct": false, "least_direct_gap_eV": 1.09, "density_g_per_cm3": 3.58, "volume_Å3_per_atom": 12.43, "magnetic_order": "antiferromagnetic", "kind_of_order_is_decided_in_this_method": true, "net_moment_μB_per_formula_unit": 0.0, "dimensions_of_bonding": 3, "is_polar": false, "nearest_neighbours_Å": {"P–O": 1.47, "Ni–O": 2.0, "Ag–O": 2.12}, "neighbours": {"Ag": "6 O (2 at 2.12, 2 at 2.22 and 2 at 2.52 Å) [AgO₆ octahedron, uneven bonds, angles 75 to 105°]", "Ni": "6 O (2 at 2.00, 2 at 2.03 and 2 at 2.16 Å) [NiO₆ octahedron]", "P1 and P2": "4 O at 1.47 to 1.61 Å", "O1": "1 P at 1.48 Å and 1 Ag at 2.12 Å (P–O–Ag 140°)", "O2": "1 P at 1.52 Å, 1 Ni at 2.16 Å and 1 Ag at 2.22 Å", "O3 and O4": "2 P at 1.58 to 1.61 Å (131 to 145° apart)", "O5": "1 P at 1.49 Å, 1 Ni at 2.03 Å (P–O–Ni 127°) and 1 Ag at 2.52 Å", "O6": "1 P at 1.47 Å and 1 Ni at 2.00 Å (P–O–Ni 158°)"}, "shortest_distances_of_other_pairs_Å": {"Ag–Ni": 3.39}, "lowest_mixture_of_other_formulas": [{"formula": "AgP2O6", "space_group": "C2/c", "share_of_atoms": 0.5, "formation_energy_eV_per_atom": -1.9, "structure_is_from": "OQMD"}, {"formula": "NiP2O6", "space_group": "C2/c", "share_of_atoms": 0.5, "formation_energy_eV_per_atom": -2.218, "structure_is_from": "our own calculations"}], "energy_above_that_mixture_meV_per_atom": 3}, "notes_on_the_results": {"notes": ["Through its 6 O, Ag shares edges with 2 Ni, and corners with 6 P. Through its 6 O, Ni shares edges with 2 Ag, and corners with 6 P. Through its 4 O, P1 shares corners with 2 Ag, 1 Ni and 2 P (P–O–P 131 to 145°). Through its 4 O, P2 shares corners with 1 Ag, 2 Ni and 2 P (P–O–P 131 to 145°).", "The relaxed crystal is itself among the listed phases, one built by analogy with a form of CdNiP₄O₁₂.", "Occupations of the d shells' natural orbitals, out of 1 for each spin, with U = 2.4 eV on Ni: Ni, majority 1.00 × 3, 0.99 × 2 and minority 1.00 × 2, 0.99, 0.12, 0.09.", "The crystal has moments on Ag, which has no U, and in our tests on such compounds the gap in r²SCAN+U was typically a third of HSE06's."]}, "run_times": {"relaxation_and_ground_state": ["The learned potential PET-OMat, first guess at the structure, which DFT may not use (36 atoms): 12 s on 4 vCPUs (Intel Xeon).", "r²SCAN+U single point, 18 runs: from 8 s (36 atoms, 36 k-points, light settings) to 2.1 min (72 atoms, 48 k-points, spin-polarised) on 16 vCPUs (AMD EPYC), summing to 10 min.", "r²SCAN+U relaxation (36 atoms, 45 k-points, spin-polarised, 8 steps): 46 s on 16 vCPUs (AMD EPYC).", "r²SCAN+U single point with band energies, 2 runs (72 atoms, 48 k-points, spin-polarised): 2.4 min (bands at 24 k-points) and 3.6 min (bands at 60 k-points) on 16 vCPUs (AMD EPYC).", "Together these used 4.6 vCPU-hours."]}}